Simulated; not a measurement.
{"formula": "CaScCo4", "space_group": "F-43m", "property": "Bader charges", "method": {"name": "r²SCAN, with Bader's analysis of the density", "program": "our DFT code", "known_error": "In our tests on over 100 crystals, our DFT code's and VASP's mean charges of an element differed by 0.01 e in the median, and by about 0.3 e at most, in perchlorates, where our DFT code's match a calculation with all the electrons."}, "notes": ["A Bader charge is not an oxidation state: in a salt it's usually smaller, and in an alloy it also counts how the atoms share the space.", "Our own script averages the atoms' charges, and gives any maximum of the density on a bond between two like atoms of a non-metal or metalloid to those atoms.", "Electrons between the atoms, as in an electride, count as an atom's unless the density has a maximum there.", "The remaining notes are on the crystal's structure and ground state.", "r²SCAN puts the magnetic metals Cr, Fe and Co too low in energy beside many of their compounds, so one that has been made can seem unstable, most of all where that element is among its competing phases.", "r²SCAN can give a metal moments that are too large, or that the real one lacks, and can choose the wrong order."], "values": {"mean_charges_e": {"Ca": 1.2, "Sc": 1.45, "Co": -0.66}, "mean_basin_volumes_Å3": {"Ca": 11.8, "Sc": 11.5, "Co": 16.1}}, "structure": {"cell": {"a": 7.045}, "sites": [["Ca", "4a", 0, 0, 0], ["Sc", "4c", 0.25, 0.25, 0.25], ["Co", "16e", 0.6241, 0.6241, 0.6241]], "relaxed_in": "r²SCAN", "starting_structure": "a calculated one from the Alexandria database"}, "ground_state": {"method": "r²SCAN", "program": "our DFT code", "energy_above_hull_meV_per_atom": 127, "magnetic_order": "ferrimagnetic"}, "run_times": {"this_property": ["Our DFT code, r²SCAN single point with Bader charges (6 atoms, 1,024 k-points, spin-polarised): 38 s on 4 vCPUs (AMD EPYC)."]}}